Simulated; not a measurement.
{"formula": "Y3RhPt2ZnSn2", "space_group": "Amm2", "property": "electric field gradients and quadrupole couplings", "method": {"name": "r²SCAN", "program": "dft", "known_error": "These runs use's own PAW data, which differ from the ground state's."}, "notes": ["The gradients are for atoms at rest. Vzz is the tensor's principal value of largest size. A coupling is the size of eQVzz/h, for the isotope's tabulated quadrupole moment Q (Stone, IAEA, INDC(NDS)-0833, 2021). A site's number counts its element's sites in the structure's order.", "Spin–orbit coupling is left out, which can move the gradients at and beside Pt and Sn. In our tests it moved some heavy elements' by next to nothing, and Bi's in Bi₂Se₃ by over half.", "At Y1, Y2, Rh, Zn and Sn, a coarser mesh of k-points may change the gradient by up to a quarter, or by 0.04 × 10²¹ V/m² where it is small.", "We haven't compared a gradient at Pt with measurement, so the known error doesn't cover it."], "values": {"sites": {"Y1": {"Vzz_1e21_V_per_m2": 3.73, "asymmetry": 0.74}, "Y2": {"Vzz_1e21_V_per_m2": 2.16, "asymmetry": 0.53}, "Rh": {"Vzz_1e21_V_per_m2": 6.27, "asymmetry": 0.55}, "Pt": {"Vzz_1e21_V_per_m2": 40.3, "asymmetry": 0.12, "Vzz_axis": "along a"}, "Zn": {"Vzz_1e21_V_per_m2": 0.5, "asymmetry": 0.02, "isotope": "67Zn", "quadrupole_coupling_size_MHz": 1.48, "highest_NQR_line_MHz": 0.443}, "Sn": {"Vzz_1e21_V_per_m2": -4.73, "asymmetry": 0.52}}}, "structure": {"cell": {"a": 3.8, "b": 13.026, "c": 7.536}, "sites": [["Y", "2a", 0, 0, 0], ["Y", "4d", 0, 0.1971, 0.3736], ["Rh", "2a", 0, 0, 0.5745], ["Pt", "4e", 0.5, 0.1664, 0.0798], ["Zn", "2b", 0.5, 0, 0.3194], ["Sn", "4e", 0.5, 0.1263, 0.7073]], "relaxed_in": "r²SCAN", "starting_structure": "a calculated one from the Open Quantum Materials Database"}, "ground_state": {"method": "r²SCAN", "program": "dft", "energy_above_hull_meV_per_atom": 28, "magnetic_order": "none"}, "notes_on_the_results": {"notes": ["By Löwdin's projections in the DFT code, Pt's d orbitals hold 9.07 electrons, and dxy + dx²−y² − (dxz + dyz)/2 − dz² is −0.01, with z along the axis of Vzz. These counts move charge from anions to cations, so they compare only between sites with like neighbours, and to about 0.03 electron. A positive imbalance makes Vzz more positive, but uneven p orbitals, which aren't counted, often outweigh it.", "The gradient at Pt is what is left of large parts that cancel."]}, "run_times": {"this_property": ["r²SCAN single point with electric field gradients (9 atoms, 2,112 k-points): 2.6 min on 4 vCPUs (Intel Xeon).", "r²SCAN single point with electric field gradients on a coarser k-mesh as a check (9 atoms, 1,092 k-points): 2.9 min on 4 vCPUs (Intel Xeon).", "r²SCAN single point (9 atoms, 480 k-points): 57 s on 4 vCPUs (AMD EPYC).", "Together these used 26 vCPU-minutes."]}}